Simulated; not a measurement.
{"molecule": "Ir(chd)", "what": "The cross section and rate for the ionisation of (1,3-cyclohexadiene)iridium by electrons, with its polarisability, in the gas", "formula": "C6H8Ir", "ligands": {"chd": "1,3-cyclohexadiene"}, "about": "Each species is calculated as one molecule in vacuum, in its lowest form found. Molecules are chosen to fill series, and some have never been made.", "series": ["The ions of M(chd), in the gas", "The ions of IrL (L neutral), in the gas"], "method": {"structure": "The lowest form found of the neutral, a doublet, from starts that the learned potential OrbMol-v2 proposed. It was relaxed in ωB97X-D3(BJ), in PySCF.", "cross_section": "The binary-encounter-Bethe (BEB) model of Kim and Rudd (Phys. Rev. A 50, 3954), a formula with no fitted constant, on the binding and kinetic energies of Hartree–Fock orbitals from PySCF 2.15.1. Those are in def2-TZVP. The level with the largest share (95%) of the orbital that ωB97X-D3(BJ)'s ion lacks is moved to ωB97M-V's vertical ionisation energy, as is any that lies above that, and the others keep Hartree–Fock's energies, which are often too deep. The rates depend strongly on those levels, so they're rougher than the peak. It's the total over all the ions that a collision gives, but leaves out excitation followed by autoionisation. Orbitals of like energies are listed together. Atoms beyond Ne have that basis uncontracted, and SBKJC core potentials, after Huo and Kim (Chem. Phys. Lett. 319, 576). Ionisation from those cores is left out.", "on_G₀W₀'s_levels": "The same sum, on ωB97X-D3(BJ)'s orbitals in that basis, with their binding energies from PySCF's G₀W₀ (density-fitted, by analytic continuation), and with no level moved. Each estimates a band of the photoelectron spectrum, without spin–orbit coupling, though beyond about 20 eV a real band often breaks up into satellites. Levels that DFT puts deeper than 40 eV only keep DFT's energies, and are marked so. A level's make-up is Löwdin's, in the free atoms' orbitals. Each spin has levels of its own, which only roughly stand for the ion's multiplets.", "dipole_and_polarisability": "ωB97M-V without its VV10 term, in PySCF, with all electrons in x2c-TZVPPall and diffuse functions. The polarisability is the electronic part alone, from the dipole in small static fields."}, "checks_against_measurements": ["On 1 measured peak cross section of a transition metal's compound, BEB on Hartree–Fock's levels is off by 0.30 Å² (2.0%), but that is too few to judge. BEB on G₀W₀'s levels is off by 9.7%.", "The rates, and the cross sections away from the peak, aren't checked.", "On 23 measured first photoelectron bands of transition metals' compounds (mostly closed shells), G₀W₀ is off by a mean of 0.25 eV (2.6%) and at most 0.7 eV, which passes the limit of 5% that was set beforehand. Their deeper levels aren't checked.", "On 16 measured polarisabilities (of hydrides, halides, three metallocenes and OsO4), ωB97M-V is off by a mean of 0.31 Å³ (3.6%), which passes the limit of 6% that was set beforehand, as do its trends. It had no case like this one, so this counts as unchecked."], "vertical_ionisation_energy_eV": {"ωB97M-V": 6.11, "PBE0-D3(BJ)": 6.21, "r²SCAN-D4": 6.37, "B2GP-PLYP-D3(BJ)": 6.15, "CCSD(T)": 6.25}, "Hartree–Fock_orbitals_[binding_eV,kinetic_eV,electrons]": [[6.4, 20.0, 1, "moved to the ionisation energy"], [9.4, 53.5, 2], [9.6, 40.5, 1], [9.8, 55.5, 1], [10.2, 55.7, 2], [10.5, 40.2, 1], [10.6, 55.1, 1], [10.8, 41.3, 1], [10.9, 47.8, 1], [12.5, 36.2, 2], [13.3, 36.4, 2], [13.4, 32.3, 2], [13.8, 29.4, 2], [15.4, 33.5, 4], [16.2, 30.9, 2], [17.0, 24.7, 2], [18.6, 34.7, 2], [19.3, 26.2, 2], [22.7, 36.9, 4], [27.2, 39.5, 2], [27.9, 38.0, 2], [31.2, 37.4, 2], [65.3, 60.0, 4], [66.4, 59.8, 2], [113.0, 45.6, 2], [305.9, 435.9, 12]], "BEB_cross_section_Å²": {"8 eV": 0.55, "10 eV": 1.15, "12 eV": 2.39, "15 eV": 4.7, "20 eV": 8.89, "30 eV": 14.9, "50 eV": 19.6, "70 eV": 20.5, "100 eV": 19.9, "200 eV": 15.7, "500 eV": 9.22, "1000 eV": 5.59}, "its_peak": {"eV": 72, "Å²": 20.5}, "BEB_rate_coefficient_for_Maxwellian_electrons_m³_per_s": {"kT = 2 eV": {"value": 1.7e-15, "with_the_methods'_highest_and_lowest_ionisation_energies": [1.4e-15, 1.7e-15]}, "kT = 3 eV": {"value": 8.1e-15, "with_the_methods'_highest_and_lowest_ionisation_energies": [7.5e-15, 8.1e-15]}, "kT = 5 eV": {"value": 3.8e-14, "with_the_methods'_highest_and_lowest_ionisation_energies": [3.6e-14, 3.8e-14]}, "kT = 10 eV": {"value": 1.6e-13, "with_the_methods'_highest_and_lowest_ionisation_energies": [1.6e-13, 1.6e-13]}}, "on_G₀W₀'s_levels": {"G₀W₀_levels_[binding_eV,kinetic_eV,electrons,make-up]": [[6.1, 24.7, 1, "52% Ir 6s, 26% C 2p"], [7.4, 53.7, 1, "88% Ir 5d"], [7.6, 55.2, 1, "91% Ir 5d"], [7.9, 53.6, 1, "82% Ir 5d"], [8.1, 54.9, 2, "85% Ir 5d"], [8.4, 55.3, 1, "86% Ir 5d"], [9.4, 43.5, 1, "47% Ir 5d, 44% C 2p"], [9.7, 46.3, 1, "55% Ir 5d, 37% C 2p"], [10.1, 40.9, 2, "52% C 2p, 26% Ir 5d"], [11.5, 36.5, 2, "74% C 2p"], [12.3, 32.2, 2, "78% C 2p"], [12.3, 36.6, 2, "72% C 2p"], [12.9, 31.1, 2, "59% C 2p, 29% H 1s"], [14.1, 34.1, 4, "74% C 2p"], [14.8, 31.5, 2, "76% C 2p"], [15.7, 24.8, 2, "72% C 2p, 22% H 1s"], [16.8, 35.8, 2, "37% H 1s, 34% C 2p"], [17.4, 26.3, 2, "60% C 2p, 26% H 1s"], [19.9, 37.8, 4, "41% C 2p, 35% C 2s"], [23.4, 40.4, 2, "58% C 2s, 23% C 2p"], [24.0, 38.9, 2, "57% C 2s, 23% C 2p"], [26.5, 37.9, 2, "65% C 2s"], [58.3, 60.5, 5, "99% Ir 5p", "DFT's"], [59.2, 60.1, 1, "98% Ir 5p", "DFT's"], [101.6, 46.7, 2, "97% Ir 5s", "DFT's"], [280.0, 435.5, 12, "99% C 1s", "DFT's"]], "BEB_cross_section_Å²": {"8 eV": 0.567, "10 eV": 2.0, "12 eV": 3.76, "15 eV": 6.87, "20 eV": 12.0, "30 eV": 18.8, "50 eV": 23.8, "70 eV": 24.5, "100 eV": 23.5, "200 eV": 18.3, "500 eV": 10.6, "1000 eV": 6.42}, "its_peak": {"eV": 68, "Å²": 24.5}, "BEB_rate_coefficient_for_Maxwellian_electrons_m³_per_s": {"kT = 2 eV": 2.4e-15, "kT = 3 eV": 1.2e-14, "kT = 5 eV": 5.2e-14, "kT = 10 eV": 2.1e-13}, "agreement": "Its first level, at 6.13 eV, is 1% above ωB97M-V's vertical ionisation energy without its spin–orbit shift. Its peak is 20% above that on Hartree–Fock's levels, and its rate at kT = 3 eV is 44% above theirs."}, "in_ωB97M-V": {"dipole_moment_D": 1.9, "mean_polarisability_Å³": 17.7}, "atoms_in_ωB97X-D3(BJ)_Å": "Ir 0.000 0.000 0.000; C 2.604 -0.500 1.226; C 2.875 -0.428 -0.290; C 1.756 0.356 -0.966; C 1.369 1.645 -0.392; C 1.123 1.581 0.989; C 1.307 0.239 1.542; H 3.432 -0.064 1.812; H 2.498 -1.546 1.552; H 3.848 0.047 -0.510; H 2.907 -1.438 -0.726; H 1.754 0.305 -2.063; H 1.117 2.529 -0.985; H 0.667 2.411 1.536; H 0.927 0.089 2.561", "run_times": ["ωB97X-D3(BJ) relaxations of a neutral species, with its vibrations, and its single points in four functionals and with spin–orbit coupling, and its ions at that structure, its Hartree–Fock orbitals and its dipole in small fields, in PySCF (15 atoms): 1,302 s on 8 vCPUs (AMD EPYC).", "ωB97X-D3(BJ) single points of a neutral and its cation, with the neutral's Hartree–Fock orbitals and G0W0 levels, in PySCF (15 atoms): 113 s on 8 vCPUs (Intel Xeon)."]}